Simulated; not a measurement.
{"formula": "MgCdTe2", "space_group": "Pmc2_1", "property": "band gap", "method": {"name": "HSE06, without phonons or spin–orbit coupling, but for the values that name the coupling", "program": "dft", "known_error": "In our tests on 150 semiconductors to which it gave 1 to 4 eV, HSE06 missed the measured gap by 0.3 eV on average, and was up to about 1 eV too narrow in ionic ones."}, "notes": ["The change that spin–orbit coupling makes to the gap is from HSE06 made self-consistent with it.", "In our tests on 16 gaps under 4 eV, HSE06 with the coupling was 0.2 eV narrower than measured on average, and it can be 1 eV narrower in an ionic crystal."], "structure": {"cell": {"a": 4.588, "b": 7.908, "c": 7.498}, "sites": [["Mg", "2a", 0, 0.1665, 0], ["Cd", "2b", 0.5, 0.3332, 0.4986], ["Te", "2a", 0, 0.1639, 0.6283], ["Te", "2b", 0.5, 0.3293, 0.1211]], "relaxed_in": "r²SCAN+rVV10", "starting_structure": "a calculated one from the Alexandria database"}, "values": {"band_gap_eV": 2.42, "gap_type": "direct", "valence_top_at": "Γ", "conduction_bottom_at": "Γ", "least_direct_gap_eV": 2.42, "band_gap_with_spin_orbit_eV": 2.13, "least_direct_gap_with_spin_orbit_eV": 2.13}, "ground_state": {"method": "r²SCAN+rVV10", "program": "dft", "energy_above_hull_meV_per_atom": 4, "band_gap_eV": 2.07, "band_gap_with_spin_orbit_eV": 1.82, "magnetic_order": "none"}, "run_times": {"this_property": ["HSE06 single point with band energies (8 atoms, 45 k-points, bands at 2 k-points): 23 s on 16 vCPUs (AMD EPYC).", "HSE06 single point (8 atoms, 16 k-points): 10 s on 16 vCPUs (AMD EPYC).", "HSE06+SOC single point (8 atoms, 16 k-points): 53 s on 16 vCPUs (AMD EPYC).", "Together these used 23 vCPU-minutes."]}}